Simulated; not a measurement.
{"material": "amorphous Sn₆₉Zn₁₂Ga₁₀Al₉ oxide", "family": "amorphous oxide semiconductors", "design": {"base": "Sn", "second": "Zn", "second_percent": 12, "third": "Ga", "third_percent": 10, "fourth": "Al", "fourth_percent": 9}, "nominal_atomic_percent": {"Al": 3.23, "Ga": 3.59, "O": 64.09, "Sn": 24.78, "Zn": 4.31}, "method": "The learned potential PET-MAD-S 1.6 cooled 6 melts of about 100 atoms (starting temperature 3100 to 3600 K) at 69 to 79 K/ps, with its pressure corrected to DFT's, to 45% of their starting temperature, and then to 300 K in a few ps. r²SCAN+rVV10 then relaxed each glass's atoms and volume at 0 K. Springs kept the hot anions from pairing. So fast a quench leaves more disorder than a real glass has, and the composition may really crystallise or unmix. VASP then calculated the cells in r²SCAN+rVV10 at one k-point, without spin. A cell counts as relaxed if no force is over 0.15 eV/Å. A learned potential proposes how the ions follow a strain or a field, and directions in which it slides are pinned. That can leave one cell's modulus a fifth too high. The moduli are Voigt's averages, an upper bound. Neighbours are counted within 1.32 times the cation's usual distance to its three nearest anions, and their means are over the cations. The mean bond length averages each kind of bond's median. The formation energy is from the elements' crystals and molecules, whose runs had their own cutoff and k-meshes, with no correction. The electrons' responses are plain r²SCAN's. ε∞ is from our DFT code, by perturbation theory on a 3×3×3 mesh, with the cells as VASP had relaxed them. The ions' part of κ is VASP's, with Born charges from a finite field at one k-point. The spectrum is VASP's, of independent electrons on a 3×3×3 mesh, with the empty bands raised by HSE06's shift. Tauc's line is fitted where α is 30,000 to 200,000 per cm, and no gap is given where it ends well below the cells' lowest transitions. The index is at 633 nm, from our DFT code's ε∞, with that spectrum's dispersion.", "check_against_measurements": {"summary": "Against measurements on dense films and bulk glasses of oxides and oxynitrides, this method's mean error, and its root-mean-square error in a change, were: density 1% low and 5% (45 cases); Young's modulus 18% low and 21% (29 cases); index 1% high and 3% (34 cases); dielectric constant κ 3% low and 37% (76 cases); Tauc gap 13% low and 23% (31 cases, and 1 with no value). Over amorphous materials of all sorts, they were 1% high and 2% for 50 bond lengths, and 1% high and 13% for 53 coordination numbers. No formation energy or thermal conductivity was compared. Those cases had ε∞ from VASP's finite field at one k-point, so the index and κ with our DFT code's ε∞ haven't been compared with measurements.", "properties": {"density": {"bar": "met", "least_change_taken_as_resolved": "12%"}, "Young's modulus": {"bar": "missed, with an error in a change of 21% (23% among films), against a bar of 11% and 64% for predicting no change", "least_change_taken_as_resolved": "26%"}, "refractive index": {"bar": "missed, with an error in a change of 4.1% among films, against a bar of 3.5% and 19% for predicting no change", "least_change_taken_as_resolved": "7%"}, "dielectric constant κ": {"bar": "missed, with an error in a change of 37% (45% among films), against a bar of 15% and 90% for predicting no change", "least_change_taken_as_resolved": "57%"}, "mean bond length": {"bar": "missed, with an error in a change of 2.7% among films, against a bar of 2% and 22% for predicting no change", "least_change_taken_as_resolved": "4%"}, "mean coordination number": {"bar": "missed, with an error in a change of 13% (15% among films), against a bar of 10% and 69% for predicting no change", "least_change_taken_as_resolved": "17%"}}}, "density_g_per_cm3": {"mean": 6.104, "standard_error": 0.053, "cells": 6}, "youngs_modulus_gpa": {"mean": 119.05, "standard_error": 4.309, "cells": 6}, "refractive_index": {"mean": 2.076, "standard_error": 0.016, "cells": 4}, "static_dielectric_constant": {"mean": 13.798, "standard_error": 0.435, "cells": 4}, "mean_coordination": {"mean": 5.53, "standard_error": 0.056, "cells": 6}, "mean_bond_length_angstrom": {"mean": 2.031, "standard_error": 0.008, "cells": 6}, "formation_energy_ev_per_atom": {"mean": -1.852, "standard_error": 0.01, "cells": 6}, "reuss_lower_bound_on_youngs_modulus_gpa": 104.997, "neighbours": {"Al": {"O": {"number": 4.632, "median_distance_angstrom": 1.811}}, "Ga": {"O": {"number": 5.0, "median_distance_angstrom": 1.924}}, "O": {"Al": {"number": 0.229, "median_distance_angstrom": 1.811}, "Ga": {"number": 0.273, "median_distance_angstrom": 1.924}, "Sn": {"number": 2.273, "median_distance_angstrom": 2.067}, "Zn": {"number": 0.32, "median_distance_angstrom": 2.022}}, "Sn": {"O": {"number": 5.859, "median_distance_angstrom": 2.067}}, "Zn": {"O": {"number": 4.731, "median_distance_angstrom": 2.022}}}, "notes_on_the_results": {"remarks": ["HSE06's highest filled and lowest empty levels at Γ, which may be a defect's, lie 2.47, 2.65, 2.10, 2.23 eV apart in the cells. It puts the six levels on each side of the gap 1.14 eV further apart, on average, than r²SCAN does.", "No Tauc gap is given, since the fitted line ends below the cells' lowest transitions.", "The cells' own indices are 2.106, 2.031, 2.093, 2.073, and those cells' mean density is 6.098 g/cm³."]}, "run_times": ["r²SCAN response to a field in our DFT code, 4 runs (98 to 103 atoms): 27 to 33 s each on one H100."]}